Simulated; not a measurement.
{"step": "Ti(NH2)I* → Ti(HI)(NH)*", "face": "TiN(100)", "about": "Part of a network of reactions for the thermal atomic layer deposition of TiN on itself. The slab was cut from the crystal at rev-vdW-DF2's lattice (a = 4.230 Å), and is 6.4 Å thick, with its lowest 50% of atoms held and N and Ti outermost. In rev-vdW-DF2 it had the lowest surface energy of 6 endings with the film's own formula, of 6 low-index faces that aren't polar, each in its smallest cell. In rev-vdW-DF2's tests of this slab with Cl, CO and an adatom, a finer k-mesh than the energies' moved an energy of adsorption by up to 0.03 eV (1.4%), a wider cell (where the site was the same) by 0.010 eV (0.5%), and more held layers by 0.12 eV (6.2%), where the percentages are of those energies' mean size. Its low work function can bring the program's warning of density in the vacuum, but 7.5 Å more vacuum moved the energies of NH₃, NH₂ and Br by under 0.001 eV (0.1% of their binding). Vibrations are taken on a rigid slab, so by the reduced mass the stretch of a bond to one of its N, other than H's, can be a quarter or more too low.", "method": "Plane-wave PAW DFT in our DFT code. rev-vdW-DF2 made the structures and vibrations, from starts that learned potentials proposed, and r²SCAN+rVV10, optB88-vdW and RPBE are single points on those structures. optB88-vdW is close kin to rev-vdW-DF2, so their agreement shows little, and RPBE has no dispersion, so it binds large fragments too weakly. A star marks what is adsorbed. Each fragment is alone in its cell on a clean face, where a film that grows is crowded and rough. Energies are electronic, with no zero-point energy unless they say so. The slab is Ti48N48, with its lowest 48 atoms held, in a cell of 1.07 nm² by 22.5 Å, with a dipole correction. Its k-mesh is 2×2 shifted for structures and 3×3 for energies, which are extrapolated from a Gaussian smearing of 0.2 eV. Each energy had a search for lower electronic states. rev-vdW-DF2's also tested for a magnet, and the other methods have spin only where it found one. Reactants and products are each at their lowest found, and apart, from runs that aren't among those timed here.", "search": "The learned potential PET-MAD began 36 scans and 80 guesses with the bonds half made, and refined the lowest.", "known_errors": ["Against 9 binding energies of H, O and small molecules on Ru, Rh and Ir, derived from measurements, the mean absolute error was 0.33 eV (29% of the mean size) in rev-vdW-DF2, 0.49 (43%) in r²SCAN+rVV10, 0.33 (29%) in optB88-vdW and 0.29 (25%) in RPBE. In rev-vdW-DF2, all of them were too strong. RPBE's error is mostly that of NH₃ and two alkanes, which it binds too weakly or not at all. In rev-vdW-DF2, 7 differences between them of over 0.2 eV (0.61 on average) were 25% off, and 100% had the right sign. So rev-vdW-DF2 missed our pass mark (0.2 eV and 25%, with differences under 50% off and 85% right in sign). Trends between faces are barely tested. No measured case had a halogen, a precursor or a large ligand, or was on Mo or a compound.", "In all 26 whole reactions that were checked against tabulated enthalpies (of metal halides, carbonyls and RuO₄), all four methods put the way from the gaseous precursor to the film too far uphill, by a mean 1.6 to 1.9 eV a molecule (47% to 57% of the mean size). Their spread doesn't show this error, and how it's shared among the steps is unknown.", "A random 162 steps were searched again on PET-MAD alone, about three times as hard and from another seed. In rev-vdW-DF2 its top was over 0.1 eV lower (about 14% of a typical barrier) in 24, and that much higher in 11. Only 10 of the lower ones were converged saddles that lead to the products, and those were at most 0.5 eV lower.", "As a test of the program alone, VASP made r²SCAN+rVV10 single points on the same structures for 1099 steps of smaller fragments without spin. Its barriers differed from our DFT code's by a mean 0.004 eV (0.6% of their mean size), and by at most 0.03."], "outcome": "Its barrier is unknown, which doesn't show that the step is slow. The search with the potential found no path from these reactants to these products.", "reaction_energy_eV": {"rev-vdW-DF2": 2.66, "r²SCAN+rVV10": 2.93, "optB88-vdW": 2.67, "RPBE": 2.53, "range": "0.40 eV, 15% of their mean size (0.27 eV without RPBE)", "signs": "agree"}, "run_times": ["a search for a fragment's poses with the learned potential PET-MAD (101 atoms): 578 s on 16 vCPUs (Intel Xeon).", "a search for a step's saddles with the learned potential PET-MAD (101 atoms): 1,178 s on 16 vCPUs (AMD EPYC)."]}